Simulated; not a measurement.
{"formula": "PtHg", "space_group": "P4/mmm", "property": "sound speeds, the Debye temperature, and rough estimates of the thermal conductivity", "method": {"name": "Christoffel's equation for sound, starting from the crystal as relaxed in r²SCAN+D3", "program": "dft", "run_in": "r²SCAN+D3", "by_quantity": ["Debye temperature, longitudinal speed of sound, transverse speed of sound: r²SCAN+D3, from the elastic constants"], "in_general": "The elastic constants, from strained cells in the ground state's own method, give the speeds and the Debye temperature. Cahill's model gives the conductivity of a glass, and Slack's formula a rough one for the crystal, with no scattering calculated and the anharmonicity guessed from Poisson's ratio. In our test on 51 measured crystals, with r²SCAN's elastic constants, Slack's was typically off by a factor of 2.6, either way. The ground state's own program gives the stresses. Our own scripts fit the elastic constants to them, and apply the published formulas."}, "values": {"longitudinal_sound_speed_of_a_polycrystal_in_km/s": 3.47, "shear_sound_speed_of_a_polycrystal_in_km/s": 1.46, "Debye_mean_of_the_sound_speeds_in_km/s": 1.64, "highest_sound_speed_in_any_direction_in_km/s": 3.6, "lowest_sound_speed_in_any_direction_in_km/s": 1.21, "acoustic_impedance_of_a_polycrystal_in_MRayl": 65.9, "Debye_temperature_from_the_elastic_constants_in_K": 189, "least_lattice_thermal_conductivity_at_300_K_by_Cahill's_model_in_W/(m_K)": 0.51, "lattice_thermal_conductivity_at_300_K_by_Slack's_formula_in_W/(m_K)": null}, "structure": {"cell": {"a": 2.984, "c": 3.884}, "sites": [["Pt", "1a", 0, 0, 0], ["Hg", "1d", 0.5, 0.5, 0.5]], "relaxed_in": "r²SCAN+D3", "starting_structure": "a measured one from the Crystallography Open Database"}, "notes_on_the_results": {"notes": ["Sound, from the elastic constants by the DFT code's r²SCAN+D3: in a polycrystal 3.47 km/s lengthwise and 1.46 in shear, from a bulk modulus of 174 GPa, a shear modulus of 40.5 GPa and a density of 18.99 g/cm³. Its acoustic impedance is 65.9 MRayl.", "The three waves' speeds in km/s are 3.60, 1.53 and 1.21 along a; 3.40, 1.53 and 1.53 along c. Over all directions they range from 1.21 to 3.60.", "Debye temperature: 189 K, from a mean speed of 1.64 km/s, which is over the single crystal's directions and weights the slowest waves most.", "Cahill's model gives 0.51 W/(m K) at 300 K for the conductivity that its lattice would have as a glass, which is roughly the least that it could have.", "In r²SCAN+D3 it is a metal, whose electrons carry and scatter heat, so Slack's estimate is left out."]}, "run_times": {"this_calculation": ["r²SCAN+D3 relaxation in a fixed cell for the elastic constants, 4 runs (2 atoms, 15,309 k-points, 1 step): 10 to 23 s each on 16 vCPUs (AMD EPYC), summing to 63 s."]}}